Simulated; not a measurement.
{"formula": "Na3Fe(SO4)3", "space_group": "R-3", "property": "Bader charges", "method": {"name": "r²SCAN+U (U = 2.5 eV on Fe), with Bader's analysis of the density", "program": "our DFT code", "known_error": "In our tests on over 100 crystals, our DFT code's and VASP's mean charges of an element differed by 0.01 e in the median, and by about 0.3 e at most, in perchlorates, where our DFT code's match a calculation with all the electrons."}, "notes": ["A Bader charge is not an oxidation state: in a salt it's usually smaller, and in an alloy it also counts how the atoms share the space.", "Our own script averages the atoms' charges, and gives any maximum of the density on a bond between two like atoms of a non-metal or metalloid to those atoms.", "The remaining notes are on the crystal's structure and ground state.", "In our tests on oxides, the gap in r²SCAN with a U missed measured ones by 0.5 eV on average, and was about as often too wide as too narrow.", "r²SCAN+U can choose the wrong magnetic order, or give one to a crystal that really has none."], "values": {"mean_charges_e": {"Na": 0.91, "Fe": 2.06, "S": 4.08, "O": -1.42}, "mean_basin_volumes_Å3": {"Na": 9.1, "Fe": 7.5, "S": 3.5, "O": 15.9}}, "structure": {"cell": {"a": 13.364, "c": 9.15}, "sites": [["Na", "18f", 0.0274, 0.4423, 0.3268], ["Fe", "3a", 0, 0, 0], ["Fe", "3b", 0, 0, 0.5], ["S", "18f", 0.0227, 0.187, 0.2403], ["O", "18f", -0.0149, 0.1185, 0.3805], ["O", "18f", 0.0293, 0.7389, 0.7588], ["O", "18f", 0.0359, 0.8966, 0.8823], ["O", "18f", 0.0855, 0.5661, 0.8902]], "relaxed_in": "r²SCAN+U (U = 2.5 eV on Fe)", "starting_structure": "a calculated one from the Materials Project"}, "ground_state": {"method": "r²SCAN+U", "program": "our DFT code", "energy_above_hull_meV_per_atom": 0, "magnetic_order": "ferrimagnetic"}, "notes_on_the_results": {"notes": ["The remaining notes are on the crystal's structure and ground state.", "Its opposed Fe moments are equal, as in an antiferromagnet, and it counts as ferrimagnetic only because no symmetry relates their sites."]}, "run_times": {"this_property": ["Our DFT code, r²SCAN+U single point with Bader charges (38 atoms, 128 k-points, spin-polarised): 68 s on 16 vCPUs (AMD EPYC)."]}}